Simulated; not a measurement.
{"formula": "SrSiO3", "space_group": "P-1", "property": "point defect", "of": {"defect": "Al on Si's site", "site": ["Si", "2i", 0.0445, 0.0179, 0.7044]}, "method": {"name": "HSE06 supercell at one k-point, with the atoms held where r²SCAN left them after a search in PBEsol, and corrected for its size", "program": "VASP 6.6.1, with our DFT code for the band gap and the permittivities, and pydefect 0.10.1 for the correction", "known_error": "Only two deep acceptors' levels were checked, which were 0.06 and 0.13 eV deeper than measured."}, "notes": ["Charges from +1 to −1 were calculated, in a supercell of 90 atoms whose images lie 11.0 Å apart. There, at one mean-value k-point, away from Γ, VASP relaxed twelve defect structures with PBEsol, and then, with r²SCAN, the best at each charge that the defect held. A relaxation stops, often at its first step in the second functional, once it is predicted to gain under 4 meV more in the first or 8 meV in the second, and that gain is counted. One that runs out of steps may have up to 50 meV left. The size correction (after Kumagai and Oba) uses a static permittivity of 7.7 to 8.3 by axis. Of three sites it is on the one that is lowest at a charge of −1, by 0.04 and 0.07 eV in PBEsol. Its other charges were started only there, and on another site its levels may differ.", "This Al has no valence electron left to give once the defect's charge is −1, so at +1 the further holes are on the host's atoms. Only the nearest neighbours are listed, so longer bonds may be left out.", "The remaining notes are on the crystal's structure and ground state.", "A real form can lie above another if it is made at high pressure or temperature. DFT can also misrank two forms, as r²SCAN puts rutile above anatase, and hcp Co above bcc.", "The gap in r²SCAN is typically 20 to 30% too narrow, by our tests."], "caution": "Some of these results are doubtful; see the notes after them.", "structure": {"cell": {"a": 6.944, "b": 6.957, "c": 9.705, "alpha": 69.54, "beta": 83.24, "gamma": 75.49}, "sites": [["Sr", "2i", 0.0789, 0.4124, 0.3373], ["Sr", "2i", 0.2402, 0.251, 0.9976], ["Sr", "2i", 0.4127, 0.7704, 0.349], ["Si", "2i", 0.0445, 0.0179, 0.7044], ["Si", "2i", 0.2691, 0.7698, 0.9786], ["Si", "2i", 0.3849, 0.6636, 0.7071], ["O", "2i", 0.0318, 0.7413, 0.3943], ["O", "2i", 0.1335, 0.6034, 0.0554], ["O", "2i", 0.1363, 0.1009, 0.2611], ["O", "2i", 0.1373, 0.9937, 0.862], ["O", "2i", 0.2342, 0.8939, 0.622], ["O", "2i", 0.2731, 0.4756, 0.7377], ["O", "2i", 0.3822, 0.8371, 0.0824], ["O", "2i", 0.4254, 0.3718, 0.4004], ["O", "2i", 0.4403, 0.6866, 0.8612]], "relaxed_in": "r²SCAN", "starting_structure": "a calculated one from the Materials Project"}, "values": {"host_band_gap_eV": 6.19, "stable_charges": [1, 0, -1], "transition_levels": [{"charges": "+1/0", "above_valence_band_eV": 0.45, "below_conduction_band_eV": 5.74}, {"charges": "0/-1", "above_valence_band_eV": 1.14, "below_conduction_band_eV": 5.05}]}, "ground_state": {"method": "r²SCAN", "program": "our DFT code", "energy_above_hull_meV_per_atom": 16, "magnetic_order": "none"}, "notes_on_the_results": {"notes": ["VASP then ran HSE06 on three of the defect's structures and on the perfect cell, with the atoms held. Those are the states that were stable in r²SCAN or might become so, and the hybrid hasn't tested any other charge. The valence-band top is the perfect cell's highest level, moved by r²SCAN's step from its k-point to the true top, and the gap of 6.2 eV is HSE06's by our DFT code.", "As the Fermi level rises through the gap, the defect's charge goes from +1 to 0, then −1. (+1/0) lies 0.45 eV above the valence-band top and 5.74 eV below the conduction-band bottom. (0/−1) lies 1.14 eV above the valence-band top and 5.05 eV below the conduction-band bottom.", "Counting from the valence-band top, the study from r²SCAN's energies, in the same gap, has (+1/0) at 0.20 eV; (0/−1) at 1.29 eV.", "At a charge of −1, it has 4 O at 1.72 to 1.79 Å, where Si had 4 O at 1.60 to 1.67 Å. At a charge of 0, with one unpaired electron and 95% of the atoms' spin on two O, it has 4 O at 1.73 to 1.76 Å, where Si had 4 O at 1.60 to 1.67 Å. At a charge of +1, it has 4 O at 1.70 to 1.78 Å, where Si had 4 O at 1.60 to 1.67 Å, and lies 0.4 Å off the site, and two O have formed a bond of 1.57 Å.", "In the study in r²SCAN, the last hole at a charge of +1 is bound hardly more deeply, if at all, than one that traps itself in the perfect crystal, which gains 0.95 eV with its self-interaction avoided. So it may belong or pass to the host, and that charge may not be stable. HSE06 often makes so wide a gap too narrow, by a few tenths of an eV or, in the widest, by over 2 eV, so levels may lie further from one edge or both than is given, and one just inside the true gap may be missed.", "The remaining notes are on the crystal's structure and ground state.", "The crystal lies 16 meV per atom above another structure of this formula, a measured one (COD 2006166) in space group C2/c."]}, "run_times": {"this_property": ["Our DFT code, r²SCAN single point (30 atoms, 24 k-points): 8 s on 16 vCPUs (AMD EPYC).", "Our DFT code, HSE06 single point with band energies (30 atoms, 18 k-points, bands at 3 k-points): 2.3 min on 16 vCPUs (AMD EPYC).", "Our DFT code, r²SCAN single point with band energies (30 atoms, 60 k-points, bands at 4 k-points): 12 s on 16 vCPUs (AMD EPYC).", "Our DFT code, r²SCAN DFPT Γ-point phonons, permittivity and Born charges with their ground state (30 atoms, 24 k-points, further k-points of its own for the field's response): 94 s on 16 vCPUs (AMD EPYC).", "pydefect, finite-size charge corrections, 13 runs: 2 to 3 s each on 4 vCPUs, summing to 33 s.", "Its runs, timed or not, include those on the perfect crystal, and the semilocal search for the defect's structures."]}}